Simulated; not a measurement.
{"series": "the step Si–Si + H₂O → Si–OH + H–Si, at the O vacancy of amorphous SiO₂ in a stack of amorphous SiO₂ on amorphous InGaZnO₄ (model 2), by its depth at interface 1, amorphous InGaZnO₄ under amorphous SiO₂", "what_changes": "its depth, and with it the local bonds and strain, which differ from site to site", "about": "These values are gathered from the members' own records, and the series may have further members that aren't given here. A pair of members is compared in the methods that have both. The methods disagree on it if two put it in opposite orders, each by more than any stated margin, and it's otherwise too close to tell if one is within that margin. Signs are counted likewise. A percentage is null where the mean size is within the margin. Agreement between methods doesn't show that they're right.", "quantities": [{"quantity": "the barrier from the start, in eV", "methods_and_checks": ["Plane-wave PAW DFT, with waves that fade out about a cutoff of 510 eV and end at 561, the one k-point (¼, ¼, ¼) and 0.01 eV of Gaussian smearing. A learned potential proposed each route, and r²SCAN and HSE06 each relaxed its ends and its elastic band, unless a member's note says otherwise. The other hybrids are single points on HSE06's path, and the other functionals on r²SCAN's. Each member has its own lowest route, so the partner atoms can differ, as well as what the series changes. A route has a start and an end. Each is this route's own local minimum, with the reactants or the products side by side, and their lowest form can lie well under it. A site alone was relaxed once from the clean stack's structure, with no search for lower forms. Against 10 measured activation energies of H₂'s reaction with dangling bonds and of the H's loss, with zero-point terms, HSE06 was 0.35 eV off on average (16% of their size). That missed our marks, but beat predicting no change between like cases. The others' mean misses were: HISS 0.36 eV (17%), r²SCAN 0.39 eV (18%). At the Si and Ge of a channel, its barriers counted from H₂ in the gas were on average 0.33 eV too low (21%), and its energies to free an H atom 0.48 eV too high (18%). Some of the measured barriers count from H₂ dissolved in the oxide, which could move that first error by 0.1 eV (6%) either way. Those are all in Si, SiGe, SiC or SiO₂, and no other material's, passivant's or step's energy was checked."], "members": [{"member": "at a depth of 1.8 Å (O204, which was bonded to four O)", "note": "In HSE06 and r²SCAN the step between the relaxed ends differs from its name, as Si164–O246 is bonded at both ends. In HSE06 and r²SCAN an atom over 5 Å away moves by over 0.4 Å between the ends, so the energies may include a change in the stack itself. In HSE06 the path passes a well of at least 0.34 eV, so it is more than one step, and only one of its tops was climbed. In r²SCAN the path passes a well of at least 0.51 eV, so it is more than one step, and only one of its tops was climbed.", "HSE06": 0.49, "HISS": 0.55, "r²SCAN": 0.4, "r²SCAN+rVV10": 0.38, "RPBE": 0.57}, {"member": "at a depth of 5.4 Å (O130, which was bonded to four O)", "note": "In HSE06 and r²SCAN an atom over 5 Å away moves by over 0.4 Å between the ends, so the energies may include a change in the stack itself.", "HSE06": 2.47, "HISS": 2.71, "r²SCAN": 2.42, "r²SCAN+rVV10": 2.44, "RPBE": 2.19}], "agreement": {"margin": 0.05, "all methods": {"on_each_member's_sign": {"agree": 2, "disagree": 0}, "on_each_pair's_order": {"agree": 1, "disagree": 0}}, "HISS against HSE06": {"on_each_member's_sign": {"agree": 2, "disagree": 0}, "on_each_pair's_order": {"agree": 1, "disagree": 0}, "mean_difference": 0.15, "mean_absolute_difference_as_percent_of_the_mean_size": 10.1, "mean_absolute_difference_in_changes_between_members_as_percent_of_their_mean_size": 9.1}, "r²SCAN against HSE06": {"on_each_member's_sign": {"agree": 2, "disagree": 0}, "on_each_pair's_order": {"agree": 1, "disagree": 0}, "mean_difference": -0.07, "mean_absolute_difference_as_percent_of_the_mean_size": 4.7, "mean_absolute_difference_in_changes_between_members_as_percent_of_their_mean_size": 2.0}, "r²SCAN+rVV10 against HSE06": {"on_each_member's_sign": {"agree": 2, "disagree": 0}, "on_each_pair's_order": {"agree": 1, "disagree": 0}, "mean_difference": -0.07, "mean_absolute_difference_as_percent_of_the_mean_size": 4.7, "mean_absolute_difference_in_changes_between_members_as_percent_of_their_mean_size": 4.0}, "RPBE against HSE06": {"on_each_member's_sign": {"agree": 2, "disagree": 0}, "on_each_pair's_order": {"agree": 1, "disagree": 0}, "mean_difference": -0.1, "mean_absolute_difference_as_percent_of_the_mean_size": 12.2, "mean_absolute_difference_in_changes_between_members_as_percent_of_their_mean_size": 18.2}}}, {"quantity": "the reverse barrier, in eV", "methods_and_checks": ["Plane-wave PAW DFT, with waves that fade out about a cutoff of 510 eV and end at 561, the one k-point (¼, ¼, ¼) and 0.01 eV of Gaussian smearing. A learned potential proposed each route, and r²SCAN and HSE06 each relaxed its ends and its elastic band, unless a member's note says otherwise. The other hybrids are single points on HSE06's path, and the other functionals on r²SCAN's. Each member has its own lowest route, so the partner atoms can differ, as well as what the series changes. A route has a start and an end. Each is this route's own local minimum, with the reactants or the products side by side, and their lowest form can lie well under it. A site alone was relaxed once from the clean stack's structure, with no search for lower forms. Against 10 measured activation energies of H₂'s reaction with dangling bonds and of the H's loss, with zero-point terms, HSE06 was 0.35 eV off on average (16% of their size). That missed our marks, but beat predicting no change between like cases. The others' mean misses were: HISS 0.36 eV (17%), r²SCAN 0.39 eV (18%). At the Si and Ge of a channel, its barriers counted from H₂ in the gas were on average 0.33 eV too low (21%), and its energies to free an H atom 0.48 eV too high (18%). Some of the measured barriers count from H₂ dissolved in the oxide, which could move that first error by 0.1 eV (6%) either way. Those are all in Si, SiGe, SiC or SiO₂, and no other material's, passivant's or step's energy was checked."], "members": [{"member": "at a depth of 1.8 Å (O204, which was bonded to four O)", "note": "In HSE06 and r²SCAN the step between the relaxed ends differs from its name, as Si164–O246 is bonded at both ends. In HSE06 and r²SCAN an atom over 5 Å away moves by over 0.4 Å between the ends, so the energies may include a change in the stack itself. In HSE06 the path passes a well of at least 0.34 eV, so it is more than one step, and only one of its tops was climbed. In r²SCAN the path passes a well of at least 0.51 eV, so it is more than one step, and only one of its tops was climbed.", "HSE06": 2.67, "HISS": 3.11, "r²SCAN": 2.67, "r²SCAN+rVV10": 2.66, "RPBE": 1.97}, {"member": "at a depth of 5.4 Å (O130, which was bonded to four O)", "note": "In HSE06 and r²SCAN an atom over 5 Å away moves by over 0.4 Å between the ends, so the energies may include a change in the stack itself.", "HSE06": 2.45, "HISS": 2.79, "r²SCAN": 2.47, "r²SCAN+rVV10": 2.46, "RPBE": 1.99}], "agreement": {"margin": 0.05, "all methods": {"on_each_member's_sign": {"agree": 2, "disagree": 0}, "on_each_pair's_order": {"agree": 0, "disagree": 0, "too_close_to_tell": 1}}, "HISS against HSE06": {"on_each_member's_sign": {"agree": 2, "disagree": 0}, "on_each_pair's_order": {"agree": 1, "disagree": 0}, "mean_difference": 0.39, "mean_absolute_difference_as_percent_of_the_mean_size": 15.2, "mean_absolute_difference_in_changes_between_members_as_percent_of_their_mean_size": 45.5}, "r²SCAN against HSE06": {"on_each_member's_sign": {"agree": 2, "disagree": 0}, "on_each_pair's_order": {"agree": 1, "disagree": 0}, "mean_difference": 0.01, "mean_absolute_difference_as_percent_of_the_mean_size": 0.4, "mean_absolute_difference_in_changes_between_members_as_percent_of_their_mean_size": 9.1}, "r²SCAN+rVV10 against HSE06": {"on_each_member's_sign": {"agree": 2, "disagree": 0}, "on_each_pair's_order": {"agree": 1, "disagree": 0}, "mean_difference": 0.0, "mean_absolute_difference_as_percent_of_the_mean_size": 0.4, "mean_absolute_difference_in_changes_between_members_as_percent_of_their_mean_size": 9.1}, "RPBE against HSE06": {"on_each_member's_sign": {"agree": 2, "disagree": 0}, "on_each_pair's_order": {"agree": 0, "disagree": 0, "too_close_to_tell": 1}, "mean_difference": -0.58, "mean_absolute_difference_as_percent_of_the_mean_size": 22.7, "mean_absolute_difference_in_changes_between_members_as_percent_of_their_mean_size": 109.1}}}, {"quantity": "the reaction energy, in eV", "methods_and_checks": ["Plane-wave PAW DFT, with waves that fade out about a cutoff of 510 eV and end at 561, the one k-point (¼, ¼, ¼) and 0.01 eV of Gaussian smearing. A learned potential proposed each route, and r²SCAN and HSE06 each relaxed its ends and its elastic band, unless a member's note says otherwise. The other hybrids are single points on HSE06's path, and the other functionals on r²SCAN's. Each member has its own lowest route, so the partner atoms can differ, as well as what the series changes. A route has a start and an end. Each is this route's own local minimum, with the reactants or the products side by side, and their lowest form can lie well under it. A site alone was relaxed once from the clean stack's structure, with no search for lower forms. Against 10 measured activation energies of H₂'s reaction with dangling bonds and of the H's loss, with zero-point terms, HSE06 was 0.35 eV off on average (16% of their size). That missed our marks, but beat predicting no change between like cases. The others' mean misses were: HISS 0.36 eV (17%), r²SCAN 0.39 eV (18%). At the Si and Ge of a channel, its barriers counted from H₂ in the gas were on average 0.33 eV too low (21%), and its energies to free an H atom 0.48 eV too high (18%). Some of the measured barriers count from H₂ dissolved in the oxide, which could move that first error by 0.1 eV (6%) either way. Those are all in Si, SiGe, SiC or SiO₂, and no other material's, passivant's or step's energy was checked."], "members": [{"member": "at a depth of 1.8 Å (O204, which was bonded to four O)", "note": "In HSE06 and r²SCAN the step between the relaxed ends differs from its name, as Si164–O246 is bonded at both ends. In HSE06 and r²SCAN an atom over 5 Å away moves by over 0.4 Å between the ends, so the energies may include a change in the stack itself. In HSE06 the path passes a well of at least 0.34 eV, so it is more than one step, and only one of its tops was climbed. In r²SCAN the path passes a well of at least 0.51 eV, so it is more than one step, and only one of its tops was climbed.", "HSE06": -2.18, "HISS": -2.56, "r²SCAN": -2.27, "r²SCAN+rVV10": -2.28, "RPBE": -1.4}, {"member": "at a depth of 5.4 Å (O130, which was bonded to four O)", "note": "In HSE06 and r²SCAN an atom over 5 Å away moves by over 0.4 Å between the ends, so the energies may include a change in the stack itself.", "HSE06": 0.02, "HISS": -0.08, "r²SCAN": -0.05, "r²SCAN+rVV10": -0.02, "RPBE": 0.19}], "agreement": {"margin": 0.05, "all methods": {"on_each_member's_sign": {"agree": 1, "disagree": 1}, "on_each_pair's_order": {"agree": 1, "disagree": 0}}, "HISS against HSE06": {"on_each_member's_sign": {"agree": 1, "disagree": 0, "too_close_to_tell": 1}, "on_each_pair's_order": {"agree": 1, "disagree": 0}, "mean_difference": -0.24, "mean_absolute_difference_as_percent_of_the_mean_size": 21.8, "mean_absolute_difference_in_changes_between_members_as_percent_of_their_mean_size": 12.7}, "r²SCAN against HSE06": {"on_each_member's_sign": {"agree": 1, "disagree": 0, "too_close_to_tell": 1}, "on_each_pair's_order": {"agree": 1, "disagree": 0}, "mean_difference": -0.08, "mean_absolute_difference_as_percent_of_the_mean_size": 7.3, "mean_absolute_difference_in_changes_between_members_as_percent_of_their_mean_size": 0.9}, "r²SCAN+rVV10 against HSE06": {"on_each_member's_sign": {"agree": 1, "disagree": 0, "too_close_to_tell": 1}, "on_each_pair's_order": {"agree": 1, "disagree": 0}, "mean_difference": -0.07, "mean_absolute_difference_as_percent_of_the_mean_size": 6.4, "mean_absolute_difference_in_changes_between_members_as_percent_of_their_mean_size": 2.7}, "RPBE against HSE06": {"on_each_member's_sign": {"agree": 1, "disagree": 0, "too_close_to_tell": 1}, "on_each_pair's_order": {"agree": 1, "disagree": 0}, "mean_difference": 0.475, "mean_absolute_difference_as_percent_of_the_mean_size": 43.2, "mean_absolute_difference_in_changes_between_members_as_percent_of_their_mean_size": 27.7}}}, {"quantity": "the top's height over the separated reactants, with the site neutral, any molecule in the gas and any carrier at the band edge of amorphous InGaZnO₄, in eV", "methods_and_checks": ["Plane-wave PAW DFT, with waves that fade out about a cutoff of 510 eV and end at 561, the one k-point (¼, ¼, ¼) and 0.01 eV of Gaussian smearing. A learned potential proposed each route, and r²SCAN and HSE06 each relaxed its ends and its elastic band, unless a member's note says otherwise. The other hybrids are single points on HSE06's path, and the other functionals on r²SCAN's. Each member has its own lowest route, so the partner atoms can differ, as well as what the series changes. A route has a start and an end. Each is this route's own local minimum, with the reactants or the products side by side, and their lowest form can lie well under it. A site alone was relaxed once from the clean stack's structure, with no search for lower forms. Against 10 measured activation energies of H₂'s reaction with dangling bonds and of the H's loss, with zero-point terms, HSE06 was 0.35 eV off on average (16% of their size). That missed our marks, but beat predicting no change between like cases. The others' mean misses were: HISS 0.36 eV (17%), r²SCAN 0.39 eV (18%). At the Si and Ge of a channel, its barriers counted from H₂ in the gas were on average 0.33 eV too low (21%), and its energies to free an H atom 0.48 eV too high (18%). Some of the measured barriers count from H₂ dissolved in the oxide, which could move that first error by 0.1 eV (6%) either way. Those are all in Si, SiGe, SiC or SiO₂, and no other material's, passivant's or step's energy was checked."], "members": [{"member": "at a depth of 1.8 Å (O204, which was bonded to four O)", "note": "In HSE06 and r²SCAN the step between the relaxed ends differs from its name, as Si164–O246 is bonded at both ends. In HSE06 and r²SCAN an atom over 5 Å away moves by over 0.4 Å between the ends, so the energies may include a change in the stack itself. In HSE06 the path passes a well of at least 0.34 eV, so it is more than one step, and only one of its tops was climbed. In r²SCAN the path passes a well of at least 0.51 eV, so it is more than one step, and only one of its tops was climbed.", "HSE06": 0.22, "HISS": 0.2, "r²SCAN": -0.1, "r²SCAN+rVV10": -0.34, "RPBE": 0.77}, {"member": "at a depth of 5.4 Å (O130, which was bonded to four O)", "note": "In HSE06 and r²SCAN an atom over 5 Å away moves by over 0.4 Å between the ends, so the energies may include a change in the stack itself.", "HSE06": 2.13, "HISS": 2.33, "r²SCAN": 1.85, "r²SCAN+rVV10": 1.66, "RPBE": 2.13}], "agreement": {"margin": 0.05, "all methods": {"on_each_member's_sign": {"agree": 1, "disagree": 1}, "on_each_pair's_order": {"agree": 1, "disagree": 0}}, "HISS against HSE06": {"on_each_member's_sign": {"agree": 2, "disagree": 0}, "on_each_pair's_order": {"agree": 1, "disagree": 0}, "mean_difference": 0.09, "mean_absolute_difference_as_percent_of_the_mean_size": 9.4, "mean_absolute_difference_in_changes_between_members_as_percent_of_their_mean_size": 11.5}, "r²SCAN against HSE06": {"on_each_member's_sign": {"agree": 1, "disagree": 1}, "on_each_pair's_order": {"agree": 1, "disagree": 0}, "mean_difference": -0.3, "mean_absolute_difference_as_percent_of_the_mean_size": 25.5, "mean_absolute_difference_in_changes_between_members_as_percent_of_their_mean_size": 2.1}, "r²SCAN+rVV10 against HSE06": {"on_each_member's_sign": {"agree": 1, "disagree": 1}, "on_each_pair's_order": {"agree": 1, "disagree": 0}, "mean_difference": -0.515, "mean_absolute_difference_as_percent_of_the_mean_size": 43.8, "mean_absolute_difference_in_changes_between_members_as_percent_of_their_mean_size": 4.7}, "RPBE against HSE06": {"on_each_member's_sign": {"agree": 2, "disagree": 0}, "on_each_pair's_order": {"agree": 1, "disagree": 0}, "mean_difference": 0.275, "mean_absolute_difference_as_percent_of_the_mean_size": 23.4, "mean_absolute_difference_in_changes_between_members_as_percent_of_their_mean_size": 28.8}}}]}